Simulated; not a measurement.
{"formula": "AgAl6", "space_group": "P-1", "property": "plasma frequency and Fermi velocity", "method": {"name": "r²SCAN", "program": "The DFT code and BoltzTraP2 26.3.1", "known_error": "In our tests on 28 metals, its plasma frequencies missed the measured ones by 13% in the median and were mostly too high, most of all in the magnets Fe and FeSn, at 1.7 and 2.6 times the measured."}, "notes": ["BoltzTraP2 interpolated the bands from 7345 irreducible k-points. The sums over the Fermi surface are at 300 K, without spin–orbit coupling. The plasma frequency is Drude's, unscreened. All electrons are taken to have one mean free path λ, which isn't calculated. Correlations that make electrons heavier are left out.", "The remaining notes are on the crystal's structure and ground state.", "The crystal's structure is within 0.1 Å of space group C2/m."], "caution": "The crystal's structure or ground state is in some doubt; see the notes after the results.", "structure": {"cell": {"a": 4.033, "b": 4.899, "c": 6.346, "alpha": 83.38, "beta": 90.18, "gamma": 66.12}, "sites": [["Ag", "1a", 0, 0, 0], ["Al", "2i", 0.1446, 0.7103, 0.427], ["Al", "2i", 0.2821, 0.4358, 0.8548], ["Al", "2i", 0.43, 0.139, 0.2907]], "relaxed_in": "r²SCAN", "starting_structure": "a calculated one from the Alexandria database"}, "values": {"plasma_frequency_eV": 9.46, "rms_fermi_velocity_1e5_m_per_s": 12.2, "resistivity_times_mean_free_path_1e-16_ohm_m2": 7.12, "lowest_plasma_frequency_eV": 8.83, "highest_plasma_frequency_eV": 10.28, "resistivity_times_mean_free_path_along_best_axis_1e-16_ohm_m2": 6.15, "resistivity_times_mean_free_path_along_worst_axis_1e-16_ohm_m2": 8.04}, "ground_state": {"method": "r²SCAN", "program": "dft", "energy_above_hull_meV_per_atom": 52, "magnetic_order": "none"}, "notes_on_the_results": {"notes": ["The plasma frequency is 10.28 eV at 2° from a, 9.20 at 20° from [1−11] and 8.83 at 13° from [011], with a root mean square of 9.46. On their own k-mesh, these sums have 0.38 states per eV and atom at the Fermi level.", "The resistivity times λ is 6.15 × 10⁻¹⁶ Ω m² at 2° from a, 7.44 at 14° from [1−11] and 8.04 at 20° from [011], with a harmonic mean of 7.12.", "The remaining notes are on the crystal's structure and ground state.", "Another structure of this formula, one from Alexandria in space group R-3m, lies 40 meV per atom below the crystal."]}, "run_times": {"this_property": ["r²SCAN single point with band energies, 11 runs (7 atoms, 420 k-points): from 5 s (bands at 1,837 k-points) to 22 s (bands at 1,312 k-points) on 16 vCPUs, summing to 2.1 min.", "BoltzTraP2, band interpolation and Boltzmann transport, 3 runs (7 atoms): from 15 s (5 bands, 364 irreducible k-points) to 35 s (6 bands, 2,623 irreducible k-points) on 4 vCPUs (Intel Xeon), summing to 68 s.", "BoltzTraP2, band interpolation and Boltzmann transport (7 atoms, 6 bands, 7,345 irreducible k-points): 2.1 min on 32 vCPUs (AMD EPYC).", "Together these used 1.8 vCPU-hours."]}}